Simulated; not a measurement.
{"material": "Sr on AlP(001)", "family": "semiconductors under one contact", "design": {"semiconductor": "AlP", "face": "(001)", "contact": "Sr"}, "name": "Sr on AlP(001)", "semiconductor": "AlP", "semiconductor_face": "(001)", "contact": "Sr", "contact_structure": "fcc", "contact_space_group": "Fm-3m", "spin": "none, so any magnetic order is left out", "terminating_element": null, "segregated_element": null, "method": "Periodic cells of alternating semiconductor and contact, each with two interfaces and its own orientation of the contact, which takes the strain. The learned potential PET-MAD chose each cell's endings and arrangement. Our DFT code then relaxed all but the semiconductor's middle in r²SCAN (PAW, 480 eV). A barrier joins r²SCAN's Fermi level to the bulk's HSE06 band edges through the electrostatic potential in that middle, with spin–orbit coupling in the valence edge. It and the interface energy are means of the cell's two interfaces. The interface energy is against the bulk semiconductor and the strained contact, whose strain energy is the learned potential's, at the chemical potentials given, which are in the middle of any range that is left free, and against the pure element for any added atoms. That with no reservoir has each cell at the potentials that favour it least, of those that the two crystals allow. A relaxation has settled once its forces are under 0.12 eV/Å and the next step promises under 0.03 eV, or once they are under 0.35 eV/Å and two steps have gained under 0.03 eV.", "check_against_measurements": {"summary": "The calculated electron barriers were compared with 84 published values, for cleanly laid metals and a few silicides on 16 semiconductors, and their difference between two semiconductors under one contact was 0.42 eV off (root mean square), or 0.38 eV without two partly finished cases. Diamond, SiC, GaN and ZnO were then set aside, as their barriers had been 0.6 to 1.2 eV off in separate checks of changing the contact, and on the other eleven it was 0.30 eV off, against 0.58 eV for predicting none, with barriers that were 0.16 eV too low on average, and nearly 0.4 eV on ZnS, ZnTe and CdTe. The difference between two contacts on one III–V crystal was worse than predicting none, and so was that between two nitrides or other such compounds on Si or Ge. On Ge, counting a later comparison, six of the seven contacts that were calculated under 0.35 eV measure 0.49 to 0.60. The ordered alloys, InAs, GaSb, AlSb, AlP, BP, BAs, BeTe, CdSe, the polar faces of CdS, compound contacts on any of these but Si and Ge, hole barriers, interface energies and the effect of changing the face are unchecked.", "properties": {"electron barrier": {"bar": "missed, with an error in a change of 0.42 eV, against a bar of 0.40 and 1.50 for predicting no change, once two partly finished cases are counted", "least_change_taken_as_resolved": "0.45 eV"}}, "failed": {"a barrier's change between two contacts on one III–V crystal": "an error in a change of 0.22 eV, against a bar of 0.40 and 0.17 for predicting no change", "a barrier's change between two nitrides or other such compounds on Si or Ge": "an error in a change of 0.36 eV, against a bar of 0.40 and 0.26 for predicting no change"}}, "notes": ["every interface is clean and at 0 K; the search lets the outer 3 to 4 Å of each crystal mix, which for a reactive metal can take up most or all of the contact, as that may be only 11 Å thick", "the search is short and can miss the lowest arrangement, and the barriers have no image lowering or band bending", "the k-mesh is shifted to leave out the zone's centre, so states at a band's very edge aren't sampled; a negative barrier means that the Fermi level lies in the band, and its size is rough", "VASP supplied the band edges' small steps from the k-mesh to the true extrema, and the spin–orbit shift"], "caution": "Some of these results are doubtful; see the notes after them.", "electron_barrier_eV": 0.31, "hole_barrier_eV": 1.95, "hse06_band_gap_eV": 2.26, "interface_energy_J_per_m2": -1.12, "interface_energy_with_no_reservoir_J_per_m2": -0.64, "values_are": "means over the cells", "cells_without_a_result": 0, "barrier_standard_error_eV": 0.23, "barrier_standard_error_is": "from the difference between a cell's two interfaces", "chemical_potentials_against_the_elements_eV": {"Al": -0.75, "P": -0.75, "Sr": 0.0}, "cells": [{"contact_face": "(100)", "contact_strains_percent": [0.3, 0.3], "area_angstrom2": 74.9, "formula": "Al40P46Sr23", "electron_barrier_eV": 0.31, "hole_barrier_eV": 1.95, "interface_energy_J_per_m2": -1.12, "rough_electron_barriers_at_the_semiconductors_upper_and_lower_faces_from_the_field_in_its_middle_eV": [0.54, 0.08], "k_mesh": [4, 4, 1], "largest_force_eV_per_angstrom": 0.148, "relaxation_settled": true, "thickest_mixed_layer_angstrom": 3.1, "contact_atoms": 23, "contact_atoms_over_3.6_angstrom_from_the_semiconductors": 6, "structure_from_the_learned_potential": {"lattice_angstrom": [[3.869, 7.738, 0.0], [-7.738, 3.869, 0.0], [0.102, 3.941, 38.633]], "species": ["P", "Sr", "Sr", "Sr", "Sr", "Sr", "P", "P", "P", "P", "Al", "Al", "Al", "Sr", "Al", "Al", "P", "P", "P", "P", "P", "Al", "Al", "Al", "Al", "Al", "P", "P", "P", "P", "P", "Al", "Al", "Al", "Al", "Al", "P", "P", "P", "P", "P", "Al", "Al", "Al", "Al", "Al", "P", "P", "P", "P", "P", "Al", "Al", "Al", "Al", "Al", "P", "P", "P", "P", "P", "Al", "Al", "Al", "Al", "Al", "P", "P", "P", "P", "P", "Al", "Al", "Al", "Al", "Al", "P", "P", "P", "P", "P", "Al", "Al", "Al", "Al", "Al", "P", "P", "P", "P", "P", "Sr", "Sr", "Sr", "Sr", "Sr", "P", "Sr", "Sr", "Sr", "Sr", "Sr", "Sr", "Sr", "Sr", "Sr", "Sr", "Sr", "Sr"], "cartesian_positions_angstrom": [[0.009, 1.934, -12.429], [-5.701, 3.765, -12.202], [-2.017, 3.921, -11.956], [1.744, 7.697, -11.985], [-5.637, 7.801, -11.938], [-1.977, 7.737, -11.783], [0.01, 5.597, -10.403], [-3.888, 9.958, -10.403], [-0.055, 9.656, -10.518], [-3.865, 5.814, -10.489], [-1.972, 9.751, -8.991], [-1.908, 5.76, -8.976], [1.93, 5.818, -8.985], [0.033, 1.808, -9.305], [-3.129, 1.878, -8.34], [-4.601, 5.869, -8.294], [-1.939, 7.755, -7.631], [1.907, 3.895, -7.575], [1.948, 7.723, -7.558], [-1.92, 3.805, -7.586], [-5.797, 3.924, -7.549], [-0.027, 7.736, -6.157], [-3.851, 3.868, -6.126], [-3.853, 7.746, -6.163], [0.004, 0.007, -6.114], [-0.002, 3.862, -6.126], [0.0, 9.673, -4.788], [-3.869, 5.804, -4.788], [-3.869, 9.673, -4.788], [0.0, 1.935, -4.788], [0.0, 5.804, -4.788], [1.935, 5.804, -3.42], [-1.935, 1.935, -3.42], [-1.935, 5.804, -3.42], [-1.935, 9.673, -3.42], [-5.804, 5.804, -3.42], [1.935, 7.738, -2.052], [-1.935, 3.869, -2.052], [-1.935, 7.738, -2.052], [-5.804, 3.869, -2.052], [1.935, 3.869, -2.052], [-3.869, 7.738, -0.684], [0.0, 0.0, -0.684], [0.0, 3.869, -0.684], [0.0, 7.738, -0.684], [-3.869, 3.869, -0.684], [-3.869, 9.673, 0.684], [0.0, 1.935, 0.684], [0.0, 5.804, 0.684], [-3.869, 1.935, 0.684], [-3.869, 5.804, 0.684], [-1.935, 5.804, 2.052], [-1.935, 9.673, 2.052], [-5.804, 5.804, 2.052], [1.935, 5.804, 2.052], [-1.935, 1.935, 2.052], [-1.935, 7.738, 3.42], [-5.804, 3.869, 3.42], [1.935, 3.869, 3.42], [1.935, 7.738, 3.42], [-1.935, 3.869, 3.42], [0.0, 3.869, 4.788], [0.0, 7.738, 4.788], [-3.869, 3.869, 4.788], [-3.869, 7.738, 4.788], [0.0, 0.0, 4.788], [-0.006, 5.805, 6.166], [-3.868, 1.934, 6.166], [-3.862, 5.802, 6.164], [-3.867, 9.672, 6.159], [-0.006, 1.936, 6.16], [-5.804, 5.797, 7.511], [1.935, 5.813, 7.516], [-1.936, 9.659, 7.528], [-1.934, 1.947, 7.534], [-1.935, 5.801, 7.545], [-5.799, 7.739, 8.875], [-5.819, 3.862, 8.888], [1.947, 7.745, 8.899], [-1.933, 7.734, 8.928], [-1.946, 3.871, 8.935], [0.031, 3.865, 10.247], [-3.894, 7.736, 10.26], [0.029, 7.747, 10.263], [-7.732, 3.865, 10.27], [-3.916, 3.854, 10.268], [0.042, 5.806, 11.722], [0.017, 1.942, 11.742], [-3.88, 9.662, 11.756], [-3.924, 5.795, 11.736], [-0.012, 9.666, 11.765], [-1.959, 3.91, 12.88], [-1.912, 7.664, 12.925], [2.006, 7.794, 13.06], [1.934, 3.881, 13.06], [-5.883, 3.823, 13.109], [-7.518, 4.012, 16.037], [-4.672, 5.075, 16.76], [-0.718, 2.926, 16.77], [-2.763, 8.961, 16.771], [1.247, 6.858, 16.864], [-3.64, 2.015, 19.986], [-7.444, 4.014, 19.47], [-1.793, 5.975, 19.755], [-5.693, 7.932, 19.999], [0.341, 6.524, 23.31], [-3.034, 9.526, 22.92], [-0.602, 2.274, 22.928], [-4.156, 5.173, 22.975]]}, "structure_relaxed_in_r2scan": {"lattice_angstrom": [[3.869, 7.738, 0.0], [-7.738, 3.869, 0.0], [0.127, 3.84, 38.588]], "species": ["P", "Sr", "Sr", "Sr", "Sr", "Sr", "P", "P", "P", "P", "Al", "Al", "Al", "Sr", "Al", "Al", "P", "P", "P", "P", "P", "Al", "Al", "Al", "Al", "Al", "P", "P", "P", "P", "P", "Al", "Al", "Al", "Al", "Al", "P", "P", "P", "P", "P", "Al", "Al", "Al", "Al", "Al", "P", "P", "P", "P", "P", "Al", "Al", "Al", "Al", "Al", "P", "P", "P", "P", "P", "Al", "Al", "Al", "Al", "Al", "P", "P", "P", "P", "P", "Al", "Al", "Al", "Al", "Al", "P", "P", "P", "P", "P", "Al", "Al", "Al", "Al", "Al", "P", "P", "P", "P", "P", "Sr", "Sr", "Sr", "Sr", "Sr", "P", "Sr", "Sr", "Sr", "Sr", "Sr", "Sr", "Sr", "Sr", "Sr", "Sr", "Sr", "Sr"], "cartesian_positions_angstrom": [[0.004, 1.93, -12.443], [-5.71, 3.753, -12.199], [-2.005, 3.943, -11.972], [1.745, 7.683, -12.002], [-5.636, 7.803, -11.943], [-1.968, 7.725, -11.701], [0.016, 5.563, -10.368], [-3.886, 9.972, -10.383], [-0.032, 9.662, -10.499], [-3.877, 5.792, -10.465], [-1.941, 9.755, -8.974], [-1.934, 5.737, -8.953], [1.936, 5.814, -8.974], [0.026, 1.826, -9.308], [-3.112, 1.872, -8.31], [-4.627, 5.861, -8.268], [-1.938, 7.745, -7.628], [1.91, 3.904, -7.544], [1.946, 7.708, -7.534], [-1.916, 3.803, -7.565], [-5.813, 3.916, -7.536], [-0.034, 7.752, -6.175], [-3.857, 3.867, -6.143], [-3.847, 7.731, -6.178], [0.004, 0.003, -6.12], [-0.009, 3.864, -6.13], [0.0, 9.673, -4.788], [-3.869, 5.804, -4.788], [-3.869, 9.673, -4.788], [0.0, 1.935, -4.788], [0.0, 5.804, -4.788], [1.935, 5.804, -3.42], [-1.935, 1.935, -3.42], [-1.935, 5.804, -3.42], [-1.935, 9.673, -3.42], [-5.804, 5.804, -3.42], [1.935, 7.738, -2.052], [-1.935, 3.869, -2.052], [-1.935, 7.738, -2.052], [-5.804, 3.869, -2.052], [1.935, 3.869, -2.052], [-3.869, 7.738, -0.684], [0.0, 0.0, -0.684], [0.0, 3.869, -0.684], [0.0, 7.738, -0.684], [-3.869, 3.869, -0.684], [-3.869, 9.673, 0.684], [0.0, 1.935, 0.684], [0.0, 5.804, 0.684], [-3.869, 1.935, 0.684], [-3.869, 5.804, 0.684], [-1.935, 5.804, 2.052], [-1.935, 9.673, 2.052], [-5.804, 5.804, 2.052], [1.935, 5.804, 2.052], [-1.935, 1.935, 2.052], [-1.935, 7.738, 3.42], [-5.804, 3.869, 3.42], [1.935, 3.869, 3.42], [1.935, 7.738, 3.42], [-1.935, 3.869, 3.42], [0.0, 3.869, 4.788], [0.0, 7.738, 4.788], [-3.869, 3.869, 4.788], [-3.869, 7.738, 4.788], [0.0, 0.0, 4.788], [-0.0, 5.806, 6.166], [-3.868, 1.934, 6.167], [-3.869, 5.803, 6.164], [-3.865, 9.673, 6.158], [-0.005, 1.938, 6.159], [-5.807, 5.8, 7.53], [1.939, 5.809, 7.533], [-1.937, 9.664, 7.543], [-1.932, 1.944, 7.547], [-1.935, 5.803, 7.549], [-5.801, 7.739, 8.885], [-5.816, 3.867, 8.894], [1.949, 7.742, 8.9], [-1.937, 7.735, 8.922], [-1.936, 3.875, 8.924], [0.025, 3.874, 10.263], [-3.89, 7.742, 10.27], [0.025, 7.752, 10.26], [-7.732, 3.871, 10.282], [-3.898, 3.856, 10.266], [0.046, 5.816, 11.703], [0.02, 1.948, 11.734], [-3.872, 9.669, 11.74], [-3.913, 5.798, 11.712], [-0.002, 9.67, 11.722], [-1.959, 3.928, 12.952], [-1.901, 7.668, 12.967], [1.999, 7.806, 13.1], [1.941, 3.887, 13.092], [-5.862, 3.823, 13.13], [-7.548, 3.926, 16.018], [-4.7, 5.012, 16.754], [-0.804, 2.815, 16.753], [-2.766, 8.881, 16.788], [1.235, 6.738, 16.82], [-3.667, 1.888, 19.991], [-7.476, 3.967, 19.41], [-1.778, 5.824, 19.732], [-5.682, 7.884, 19.994], [0.366, 6.42, 23.252], [-3.017, 9.486, 22.867], [-0.596, 2.233, 22.866], [-4.14, 5.106, 22.932]]}}], "notes_on_the_results": {"notes": ["in cell 1 the two interfaces together are rich in the semiconductor's anions, as the search could choose among a face's endings and add atoms; a real contact with fewer to draw on could have another barrier", "in its cell the two crystals have mixed, so the interface isn't abrupt: the barrier there is that of the mixed layer found, and not of the contact's own crystal and face, and the interface energy includes the heat of that reaction, as far as this thin cell and short search let it go", "the search could add or remove atoms at the chemical potentials given, as if from a reservoir, and the interface energy includes what that gained; had the two crystals been their only source, with pure elements left over, the same cells would give −0.64 J/m², or less if those elements reacted in turn"]}, "run_times": ["structure search with the learned potential PET-MAD (109 atoms): 575 s on 16 vCPUs (AMD EPYC).", "r²SCAN relaxation in our DFT code (109 atoms): 166 s on 16 vCPUs (AMD EPYC).", "r²SCAN single point in our DFT code (109 atoms): 312 s on 16 vCPUs (AMD EPYC)."]}